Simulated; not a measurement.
{"formula": "Bi(HSeO3)(SeO3)", "space_group": "Cc", "property": "point defect", "of": {"defect": "interstitial O"}, "method": {"name": "DD-RSH-CAM supercell at one k-point, with the atoms held where r²SCAN+rVV10 left them after a search in PBEsol, and corrected for its size", "program": "VASP 6.6.1, with our DFT code for the band gap and the permittivities, and pydefect 0.10.1 for the correction", "known_error": "This sort of defect wasn't checked systematically, but donors' levels deeper than 0.1 eV were 0.4 eV from measured ones on average, and anion vacancies' 0.2 eV."}, "notes": ["VASP then ran DD-RSH-CAM on four of the defect's structures and on the perfect cell, with the atoms held. Those are the states that were stable in r²SCAN or might become so, and the hybrid hasn't tested any other charge. The valence-band top is the perfect cell's highest level, moved by r²SCAN's step from its k-point to the true top, and the gap of 6.2 eV is DD-RSH-CAM's by our DFT code. These values leave out spin–orbit coupling, which narrows the ground state's gap by 0.75 eV. DD-RSH-CAM's share of exact exchange falls from 100% at short range to 26% at long range, which is the inverse of the crystal's electronic permittivity, and is half way between at 0.4 Å.", "Only a few of its possible places were calculated, so a lower one may have been missed. Only the nearest neighbours are listed, so longer bonds may be left out.", "In our tests on nine oxides of Zn, Cd or main-group metals, DD-RSH-CAM's gap was always wider than the measured one, by 0.7 eV on average. So this gap may be too wide, and levels may lie nearer one edge or both than is given.", "The remaining notes are on the crystal's structure and ground state.", "Without spin–orbit coupling, a wide gap in r²SCAN+rVV10 of an oxide of Bi is typically within about 10% of the measured edge of absorption.", "With spin–orbit coupling a gap in r²SCAN+rVV10 is usually too narrow, so it needn't be nearer the real one than the gap without."], "caution": "Some of these results are doubtful; see the notes after them.", "values": {"host_band_gap_eV": 6.18, "stable_charges": [0, -2], "further_charges_may_be_stable": true, "transition_levels": [{"charges": "0/-2", "above_valence_band_eV": 3.64, "below_conduction_band_eV": 2.54}]}, "structure": {"cell": {"a": 5.483, "b": 7.547, "c": 13.939, "beta": 89.24}, "sites": [["Bi", "4a", 0, 0.1936, 0], ["H", "4a", -0.0843, 0.1082, 0.7994], ["Se", "4a", 0.456, 0.0667, 0.1404], ["Se", "4a", 0.478, 0.3081, 0.822], ["O", "4a", 0.2599, 0.2468, 0.3576], ["O", "4a", 0.2215, 0.3257, 0.6235], ["O", "4a", 0.3267, 0.3543, 0.9256], ["O", "4a", 0.2435, 0.2313, 0.1299], ["O", "4a", 0.4093, -0.0261, 0.0276], ["O", "4a", 0.5592, 0.5278, 0.789]], "relaxed_in": "r²SCAN+rVV10", "starting_structure": "a calculated one from the Materials Project"}, "ground_state": {"method": "r²SCAN+rVV10", "program": "our DFT code", "energy_above_hull_meV_per_atom": 27, "magnetic_order": "none"}, "notes_on_the_results": {"notes": ["Charges from 0 to −2 were calculated, in a supercell of 120 atoms whose images lie 11.0 Å apart. There, at one k-point, VASP relaxed nine defect structures with PBEsol, and then, with r²SCAN+rVV10, the best at each charge that the defect held. A relaxation stops, often at its first step in the second functional, once it is predicted to gain under 4 meV more in the first or 8 meV in the second, and that gain is counted. One that runs out of steps may have up to 50 meV left. The size correction (after Kumagai and Oba) uses a static permittivity of 8.6 to 18.9 by axis.", "As the Fermi level rises through the gap, the defect's charge goes from 0 to −2. (0/−2) lies 3.64 eV above the valence-band top and 2.54 eV below the conduction-band bottom. It takes more than one electron at once (negative U), and there the charge −1 lies 0.77 eV higher. No positive state was found to be stable in the gap.", "Counting from the valence-band top, the study from r²SCAN+rVV10's energies, in HSE06's gap of 4.9 eV, has (0/−2) at 2.32 eV. That puts (0/−2) 2.56 eV below HSE06's conduction-band bottom.", "At a charge of −2, it has 1 Se at 1.69 Å. At a charge of 0, it has 1 Se at 1.61 Å, and one O atom has moved 0.8 Å away from it.", "At a charge of −2, DD-RSH-CAM leaves a force of 2.5 eV/Å, net of any in the perfect cell, on an atom, so that state might gain up to some tenths of an eV by relaxing.", "No run was made at a positive charge, since the search stops where PBEsol shows no level of the defect's own for more holes, so such a state isn't ruled out.", "The remaining notes are on the crystal's structure and ground state.", "The crystal's relaxation moved far from the starting structure."]}, "run_times": {"this_property": ["Our DFT code, r²SCAN DFPT permittivity and Born charges with their ground state (20 atoms, 30 k-points, 144-point k-mesh for the field's response in a reduced basis): 68 s on one H100 GPU.", "Our DFT code, RPA@r²SCAN dielectric matrix at one q-point with its ground state (20 atoms, 3 k-points, 1,203 empty bands, 150 eV screening cutoff): 89 s on 16 vCPUs (Intel Xeon).", "Our DFT code, DD-RSH-CAM single point (20 atoms, 30 k-points): 8.7 min on 16 vCPUs (AMD EPYC).", "Our DFT code, DD-RSH-CAM's screened stand-in single point with band energies (20 atoms, 30 k-points, bands at 4 k-points): 17 min on 16 vCPUs (AMD EPYC).", "Our DFT code, r²SCAN single point (20 atoms, 30 k-points): 12 s on 4 vCPUs (Intel Xeon).", "Our DFT code, r²SCAN single point (20 atoms, 144 k-points): 11 s on 16 vCPUs (Intel Xeon).", "Our DFT code, r²SCAN single point with band energies, 2 runs (20 atoms, 30 k-points): 17 s (bands at 45 k-points) and 68 s (bands at 79 k-points) on 16 vCPUs (Intel Xeon).", "Our DFT code, r²SCAN single point with band energies, 2 runs (20 atoms): 22 s (30 k-points, bands at 15 k-points) and 26 s (72 k-points, bands at 4 k-points) on 4 vCPUs (Intel Xeon).", "Our DFT code, HSE06 single point with band energies (20 atoms, 30 k-points, bands at 4 k-points): 14 min on 16 vCPUs (Intel Xeon).", "Our DFT code, r²SCAN DFPT Γ-point phonons, permittivity and Born charges with their ground state (20 atoms, 30 k-points, 144-point k-mesh for the field's response in a reduced basis): 16 min on 16 vCPUs (Intel Xeon).", "pydefect, finite-size charge corrections, 14 runs: 2 to 10 s each on 4 vCPUs (Intel Xeon), summing to 51 s.", "Its runs, timed or not, include those on the perfect crystal, and the semilocal search for the defect's structures."]}}